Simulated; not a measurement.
{"formula": "C8H13NO3S", "space_group": "P2_1", "property": "refractive index and optical absorption", "method": {"name": "r²SCAN+rVV10 by independent particles, moved to HSE06's gap, without excitons, local fields, phonons or spin–orbit coupling", "program": "dft", "known_error": "In our tests on three crystals of molecules or rare-gas atoms the refractive index was 6 to 9% too high, partly because their relaxed cells are denser than the measured ones."}, "notes": ["The onsets rest on HSE06's gap, which is too narrow in such crystals, and leave out excitons, which lower a real edge and so take back much of that error, or reverse it. In our two tests, that gap lay 0.3 and 0.4 eV above the measured edge of absorption.", "Coordinates of k are in the reciprocal axes of the conventional cell.", "The remaining notes are on the crystal's structure and ground state.", "In a crystal of molecules, the gap in r²SCAN+rVV10 was typically 35 to 45% narrower than by G₀W₀ in our tests."], "values": {"refractive_index_at_long_wavelengths": 1.64, "electronic_permittivity": 2.69, "refractive_index_at_589_nm": 1.66, "refractive_index_at_589_nm_by_polarisation": {"nearly perpendicular to the bc plane": 1.63, "along b": 1.65, "at 5° from c": 1.7}, "birefringence_at_long_wavelengths": 0.059, "birefringence_at_589_nm": 0.07, "abbe_number": 43, "onset_of_direct_absorption_at_1_per_μm_eV": 5.27, "onset_above_band_gap_eV": 0.05, "onset_of_direct_absorption_at_10_per_μm_eV": 5.65, "direct_absorption_at_589_nm_per_μm": 0, "efficiency_of_an_ideal_solar_cell_0.5_μm_thick_by_direct_absorption_percent": 0.0}, "structure": {"cell": {"a": 5.041, "b": 17.544, "c": 5.69, "beta": 107.53}, "sites": [["C", "2a", 0.0595, 0, 0.157], ["C", "2a", 0.1032, 0.0101, 0.8998], ["C", "2a", 0.135, 0.4567, 0.2315], ["C", "2a", 0.1394, 0.6243, 0.2789], ["C", "2a", 0.2116, 0.7991, 0.6301], ["C", "2a", 0.3448, 0.7377, 0.5152], ["C", "2a", 0.4418, 0.193, 0.2867], ["C", "2a", 0.4586, 0.7726, 0.3217], ["H", "2a", 0.0536, 0.5471, 0.7939], ["H", "2a", 0.057, 0.8305, 0.4879], ["H", "2a", 0.1116, 0.7742, 0.7575], ["H", "2a", 0.2452, 0.9854, 0.3065], ["H", "2a", 0.2729, 0.1024, 0.7551], ["H", "2a", 0.2987, 0.9824, 0.9017], ["H", "2a", 0.2886, 0.7979, 0.1758], ["H", "2a", 0.2912, 0.2326, 0.1704], ["H", "2a", 0.3299, 0.152, 0.365], ["H", "2a", 0.3712, 0.839, 0.7315], ["H", "2a", 0.3992, 0.3185, 0.5936], ["H", "2a", 0.4312, 0.2315, 0.7573], ["H", "2a", 0.4562, 0.6631, 0.8308], ["O", "2a", 0.1054, 0.6874, 0.3969], ["O", "2a", 0.2552, 0.4449, 0.4444], ["O", "2a", 0.3536, 0.603, 0.2387], ["N", "2a", 0.1008, 0.084, 0.7958], ["S", "2a", 0.1759, 0.4191, 0.9521]], "relaxed_in": "r²SCAN+rVV10", "starting_structure": "a measured one from the Crystallography Open Database"}, "ground_state": {"method": "r²SCAN+rVV10", "program": "dft", "energy_above_hull_meV_per_atom": 159, "magnetic_order": "none"}, "notes_on_the_results": {"notes": ["Every transition is moved up by 1.12 eV, which makes the least direct gap 5.25 eV, as in HSE06. The band gap in HSE06 is 5.22 eV, and without phonons nothing is absorbed between the two.", "The transition across r²SCAN+rVV10's least direct gap, at the zone-boundary point k = (0.5, 0, 0), is weak: its Kane energy 2|p|²/m is 0.15 eV, as a mean over polarisations. That is summed over the 2 transitions within about 0.03 eV of the lowest. The first transition at that point whose mean Kane energy is 1 eV or more lies 0.42 eV higher.", "Some polarisation reaches 1 per μm at 5.25 eV, and at 5.63 eV all of them do, a spread of 0.39 eV. The first polarisation lies at 4° from c and the last nearly perpendicular to the bc plane, 80° apart.", "Up to 12 eV, the mean ε₂, smoothed by 0.1 eV, has 5 peaks, of which the lowest in energy and the most prominent are 2.1 at 5.9 eV, 3.0 at 8.7 eV, 1.9 at 9.7 eV and 2.7 at 11.6 eV.", "The remaining notes are on the crystal's structure and ground state.", "Its volume ends 6% smaller than in the measured structure from which it began. The calculation leaves out thermal and zero-point expansion."]}, "run_times": {"this_property": ["HSE06 single point with band energies (52 atoms, 12 k-points, bands at 7 k-points): 20 s on 16 vCPUs (Intel Xeon).", "r²SCAN+rVV10 single point with independent-particle optics (52 atoms, 40 k-points, 20-point k-mesh for the optics, 195 bands, k·p interpolation between the k-points): 58 s on 16 vCPUs (Intel Xeon).", "r²SCAN+rVV10 single point with independent-particle optics (52 atoms, 40 k-points, 1 k-point for the optics, 77 empty bands): 58 s on 16 vCPUs (Intel Xeon).", "Together these used 36 vCPU-minutes."]}}